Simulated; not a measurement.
{"formula": "La5InGa2", "space_group": "I4/mcm", "property": "magnetic ground state among collinear orders", "method": {"name": "r²SCAN", "program": "dft", "known_error": "On metals with no moment on V to Ni or in an f shell in our tests, it told rightly whether a magnet has a net moment or is an antiferromagnet in 4 of 7, gave moments to 7 of 18 that have no magnetic order, and made weak magnets' moments several times too large. Its competing phases and elements may have used any of our builds. Put on one zero, their energies agreed within 0.13 meV per atom in nine of ten, but about one magnetic run in fifty ended in another state."}, "notes": ["The moments are spins alone, and a site's is that within a sphere whose radius is about 0.4 of its atom's shortest bond.", "A label such as La1 counts that element's sites, in the structure's order."], "caution": "Some of these results are doubtful; see the notes after them.", "values": {"magnetic_order": "ferromagnetic", "kind_of_order_is_decided_in_this_method": false, "net_moment_μB_per_formula_unit": 1.11, "magnetisation_T": 0.051, "site_moments_μB": {"La1": -0.06, "La2": 0.11}, "spin_polarisation_at_fermi_level_percent": -19, "list_of_orders": [{"order": "parallel spins", "energy_meV_per_magnetic_atom": 0}, {"order": "no moments", "energy_meV_per_magnetic_atom": 15.4}]}, "structure": {"cell": {"a": 8.259, "c": 14.787}, "sites": [["La", "4c", 0, 0, 0], ["La", "16l", 0.1737, 0.6737, 0.1461], ["In", "4a", 0, 0, 0.25], ["Ga", "8h", 0.3844, 0.8844, 0]], "relaxed_in": "r²SCAN", "starting_structure": "a calculated one from the Alexandria database"}, "ground_state": {"method": "r²SCAN", "program": "dft", "energy_above_hull_meV_per_atom": 7}, "notes_on_the_results": {"notes": ["A rougher run with slight opposed spins ended close enough in energy to parallel spins that those may not be the lowest, so the kind of order isn't decided.", "By their coarse meshes of k-points, the list's energies can be several meV off.", "The polarisation is averaged over about 0.1 eV, and is negative since it favours the minority spin.", "DFT often gives a metal weak moments that the real one lacks, so this one's may not be real.", "This is the lowest state found from seven collinear starts. The list's distances and energies, per La, are from rougher runs with fewer k-points, on the structure relaxed from parallel spins. With the two compared states relaxed and with the full k-points, the best other state lies 14.6 meV per La higher. One rougher run, whose opposed spins are slight within the atomic spheres, ended 5.5 meV per La above parallel spins, and isn't counted among the other states. So parallel spins may lead by less or not at all."]}}